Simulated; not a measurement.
{"formula": "LaRe4GeSi", "space_group": "Amm2", "property": "Bader charges", "method": {"name": "r²SCAN, with Bader's analysis of the density", "program": "our DFT code", "known_error": "In our tests on over 100 crystals, our DFT code's and VASP's mean charges of an element differed by 0.01 e in the median, and by about 0.3 e at most, in perchlorates, where our DFT code's match a calculation with all the electrons."}, "notes": ["Sites are numbered by element in the order of the structure's list, and are given only where an element's atoms differ by 0.05 e or more.", "A Bader charge is not an oxidation state: in a salt it's usually smaller, and in an alloy it also counts how the atoms share the space.", "Our own script averages the atoms' charges, and gives any maximum of the density on a bond between two like atoms of a non-metal or metalloid to those atoms.", "Electrons between the atoms, as in an electride, count as an atom's unless the density has a maximum there.", "The values leave out spin–orbit coupling."], "values": {"mean_charges_e": {"La": 1.56, "Re": -0.12, "Ge": -0.7, "Si": -0.39}, "charges_of_unlike_sites_e": {"Re1": -0.06, "Re2": -0.13, "Re3": -0.2, "Re4": -0.09}, "mean_basin_volumes_Å3": {"La": 20.9, "Re": 16.9, "Ge": 19.3, "Si": 16.8}}, "structure": {"cell": {"a": 4.17, "b": 4.204, "c": 14.22}, "sites": [["La", "2a", 0, 0, 0], ["Re", "2a", 0, 0, 0.2962], ["Re", "2a", 0, 0, 0.6947], ["Re", "2b", 0.5, 0, 0.1903], ["Re", "2b", 0.5, 0, 0.8003], ["Ge", "2b", 0.5, 0, 0.4104], ["Si", "2b", 0.5, 0, 0.5921]], "relaxed_in": "r²SCAN", "starting_structure": "a calculated one from the Open Quantum Materials Database"}, "ground_state": {"method": "r²SCAN", "program": "our DFT code", "energy_above_hull_meV_per_atom": 0, "magnetic_order": "none"}, "run_times": {"this_property": ["Our DFT code, r²SCAN single point with Bader charges (7 atoms, 720 k-points): 93 s on 4 vCPUs (AMD EPYC)."]}}